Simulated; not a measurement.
{"formula": "Na2NpSnO6", "space_group": "P2_1/c", "property": "Mössbauer parameters", "of": {"nucleus": "119Sn"}, "method": {"name": "r²SCAN", "program": "dft", "known_error": "In our tests its isomer shifts missed 27 measured ones by 0.12 mm/s on average, and its splittings were typically a quarter off, and too large for tin(II)."}, "notes": ["The parameters are for atoms at rest. Velocities are for the γ ray of 23.87 keV. They are calculated without the U, on the structure and in the magnetic order that r²SCAN+U gave. The splitting has the sign of eQVzz, for the excited level's tabulated quadrupole moment Q of −132 mb (Stone, IAEA, INDC(NDS)-0833, 2021).", "The hyperfine field rests on the calculated magnetic order, leaves out its orbital and dipolar parts, and isn't given as a value. At Sb in Pd₂MnSb it was 15% too large (Phys. Rev. C 13, OSTI 7362589).", "The isomer shift is against CaSnO₃ or SnO₂, from the density at the nucleus by a straight line that is fitted to the measured shifts of 27 sites. How well it ranks similar crystals hasn't been tested.", "Spin–orbit coupling is left out, which can move the gradients at and beside Np and Sn. In our tests it moved some heavy elements' by next to nothing, and Bi's in Bi₂Se₃ by over half.", "The gradients are those of the magnetic state, whose order, uneven filling of the orbitals or slight distortion can give a site a gradient or an asymmetry that the structure's symmetry forbids.", "Where the asymmetry is near 1, the signs and Vzz's axis say little.", "The remaining notes are on the crystal's structure and ground state.", "The ground state's moments on neptunium are the spins alone, without the orbital moments that spin–orbit coupling brings. The real moments on neptunium, and their order, may be quite different, or they may vanish.", "With spin–orbit coupling a gap in r²SCAN+U is usually too narrow, so it needn't be nearer the real one than the gap without.", "r²SCAN+U can choose the wrong magnetic order, or give one to a crystal that really has none."], "caution": "The crystal's structure or ground state is in some doubt; see the notes after the results.", "values": {"sites": {"Sn": {"isomer_shift_mm_per_s": 0.1, "quadrupole_splitting_mm_per_s": -0.11, "Vzz_1e21_V_per_m2": 1.22, "asymmetry": 0.92, "Vzz_axis": "at 56° to its shortest bond (to O)", "contact_hyperfine_field_T": null}}}, "structure": {"cell": {"a": 5.584, "b": 5.698, "c": 9.732, "beta": 124.9}, "sites": [["Na", "4e", 0.2591, 0.0375, 0.7506], ["Np", "2a", 0, 0, 0], ["Sn", "2d", 0.5, 0, 0.5], ["O", "4e", 0.1602, 0.0264, 0.2503], ["O", "4e", 0.25, 0.7057, 0.0471], ["O", "4e", 0.3433, 0.2056, 0.0461]], "relaxed_in": "r²SCAN+U (U = 1 eV on Np)", "starting_structure": "a calculated one from the Alexandria database"}, "ground_state": {"method": "r²SCAN+U", "program": "dft", "energy_above_hull_meV_per_atom": 33, "magnetic_order": "antiferromagnetic"}, "notes_on_the_results": {"notes": ["At Sn the calculation gives a contact hyperfine field of size 1.9 T.", "By Löwdin's projections, Sn's valence shell holds 0.82 s and 1.49 p electrons, of which the p orbital along the axis of Vzz holds 0.49 electrons, and the two across it 0.50 each on average. These counts move charge from anions to cations, so they compare only between sites with like neighbours, and to about 0.03 electron. In our tests an imbalance of under 0.2 electron followed the gradient poorly. In a few test crystals an s electron was worth about +3.6 mm/s of shift, and a p electron −0.4.", "The remaining notes are on the crystal's structure and ground state.", "The electrons with a U may settle in several states, and this is the lowest that a search found in this cell."]}, "run_times": {"this_property": ["r²SCAN single point, 3 runs (20 atoms, spin-polarised): from 16 s (36 k-points) to 1.8 min (150 k-points) on 16 vCPUs (Intel Xeon), summing to 3.6 min.", "r²SCAN single point with electric field gradients (20 atoms, 150 k-points, spin-polarised): 37 s on 16 vCPUs (Intel Xeon).", "Together these used 68 vCPU-minutes."]}}